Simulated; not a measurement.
{"material": "amorphous SiO₂/largely crystalline HfO₂ with an oxide layer of 75% Mo and 25% Pa", "family": "dipole layers between amorphous silica and largely crystalline hafnia", "design": {"dopant": "Pa", "codopant": "Mo", "share": 75}, "added_cations_1e14_per_cm2": {"Mo": 5.44, "Pa": 1.81}, "method": "Learned potentials made this structure. NEP89 quenched the two films, and PET-MAD relaxed them, and then, with every mass set to 25 u, melted the middle of the stack at 5000 K, held it at 3200 K for 4.5 ps, cooled it to 1400 K in 9 ps and then to 100 K, and relaxed it. r²SCAN at 500 eV (PAW, Γ point, dipole correction) then relaxed it for up to 12 steps, towards 0.12 eV/Å. Atoms tagged 0 stayed where the potentials put them, and those tagged 2 moved as one body. The undoped stacks' and crystalline oxides' values were calculated beforehand in the DFT code, with the same PAW files. A threshold shift is the vacuum step of a blank, which is the same stack with a layer of HfO₂, less this stack's.", "check_against_measurements": "This method missed its check: for six elements, differences between mean shifts were 0.32 V off, where 0.25 was allowed and predicting no change gives 0.44. That supports a large change's direction, and not its size. The other quantities are unchecked. No measured shift was compared for Mo. No measured shift was compared for Pa.", "limits": "There is no silicon channel, gate metal or fixed charge, and the layer was put at the interface by hand. The potentials have no explicit long-range electrostatics. PET-MAD's energies favour large dipoles more than r²SCAN's do, so it probably exaggerates differences between layers. The slab's free faces can set its gap. The melt's height is fixed by an assumed volume for each oxide, which the added thickness mostly repeats.", "note": "This is one small glass. Its step scatters from glass to glass by 0.6 to 1.2 V, depending on the layer, so only the mean of many is a prediction. A state's shares are as the DFT code divides it among the atoms, and another division would give other shares.", "zero_of_the_shifts": "The blank only adds HfO₂ to HfO₂, which should shift nothing, yet its vacuum step lies 0.26 ± 0.05 V from that of the stack with no layer, for an unknown cause. So the zero of these shifts is unsure by about that much, and those from the blank were mostly more negative than the measured ones. This layer's mean shift is negative from the blank and positive from the stack with no layer, so the calculation doesn't show which way it moves a threshold.", "threshold_shift_of_all_cells_V": {"mean": -0.238, "standard_error": 0.08, "cells": 124, "mean_from_the_stack_with_no_layer": 0.026}, "r2SCAN": {"vacuum_step_hafnia_less_silica_eV": -1.069, "slab_gap_eV": 1.92, "highest_filled_state_shares": {"Si": 0.0, "O": 0.96, "Hf": 0.04, "Mo": 0.0, "Pa": 0.0}, "lowest_empty_state_shares": {"Si": 0.0, "O": 0.38, "Hf": 0.05, "Mo": 0.57, "Pa": 0.0}, "threshold_shift_V": 0.108, "largest_force_left_eV_per_angstrom": 0.093, "dopants": {"Mo": {"effective_coordination_number": 4.15, "oxygen_bond_angstrom": 1.803, "share_of_its_oxygens_on_Si": 0.15, "share_of_its_oxygens_on_Hf": 0.56}, "Pa": {"effective_coordination_number": 4.93, "oxygen_bond_angstrom": 2.165, "share_of_its_oxygens_on_Si": 0.27, "share_of_its_oxygens_on_Hf": 0.45}}, "Si_O_Si_bridges": 44, "oxygens_on_one_Si": 8, "O_O_bonds": 0}, "structure_from_the_learned_potentials": {"cell_angstrom": [10.5, 10.5, 30.0], "elements": "Si O Si O O Si Si O Si O O O O Si O Si O O O O Si O Si O O Si Si Si O O O O Si O O Si O O O Si O O O Si O Si O O O O O O O Si Si O O O O O O O Si Si Si O Si O O Si O O Hf Hf Hf Hf Hf O O O Hf Hf O Hf Hf O O O O O O Hf O O O O O O Hf Hf O Hf O O O O O O Hf O O O Hf O Hf O Hf Hf O O O O O Hf O Hf O O O O O Hf Hf O Hf Hf O O O O O O O O O O Mo O O O O O O O O O O O O O Mo Mo O O O O Pa Pa Mo O Mo Mo O O O", "tags": "1111001010010000000001011110000101010010101000101011001100011111111100112221222221112211211212121111121211121212221211212212121212211221211121221111111111111111111111111111111", "positions_angstrom": [[7.228, 4.781, 8.882], [4.911, 2.583, 11.63], [0.9, 1.7, 10.984], [10.284, 0.888, 11.858], [0.617, 8.298, 5.54], [5.634, 7.336, 8.22], [5.514, 4.083, 11.289], [6.863, 6.361, 8.67], [9.818, 7.787, 10.913], [8.092, 10.269, 7.616], [0.619, 5.64, 5.676], [5.016, 8.167, 9.473], [3.835, 1.949, 5.05], [0.667, 4.243, 6.506], [4.625, 6.351, 7.394], [8.202, 0.136, 6.022], [4.425, 3.103, 7.291], [7.179, 9.641, 5.21], [0.771, 4.534, 8.104], [8.822, 2.155, 8.25], [4.677, 1.736, 8.129], [6.088, 4.037, 9.76], [8.435, 2.931, 6.883], [2.524, 9.233, 9.378], [6.665, 4.556, 12.35], [3.115, 6.218, 11.426], [3.881, 1.48, 10.989], [1.352, 7.004, 6.136], [7.817, 1.752, 5.899], [5.42, 7.312, 5.048], [9.778, 3.491, 6.183], [10.425, 9.07, 10.096], [3.579, 0.453, 5.692], [8.329, 2.535, 11.493], [2.006, 3.444, 6.073], [3.822, 8.936, 10.275], [9.753, 10.49, 5.541], [1.272, 7.04, 7.769], [3.419, 7.824, 11.367], [5.799, 8.831, 5.614], [4.297, 10.364, 10.965], [2.869, 7.014, 5.587], [2.395, 1.697, 11.657], [7.788, 0.97, 8.664], [6.238, 1.427, 8.453], [0.658, 9.84, 6.038], [8.603, 4.51, 9.695], [2.009, 0.063, 5.483], [10.208, 6.555, 9.87], [0.725, 9.852, 7.646], [8.131, 0.407, 10.123], [8.268, 7.937, 11.434], [3.978, 0.544, 7.27], [3.627, 3.347, 5.895], [10.345, 7.578, 13.906], [1.038, 0.907, 9.594], [5.976, 8.555, 7.207], [4.214, 4.76, 5.296], [7.401, 4.099, 7.406], [9.348, 4.842, 12.167], [0.167, 7.683, 12.32], [3.793, 1.908, 9.448], [9.266, 3.762, 10.964], [0.971, 5.966, 8.993], [8.671, 0.943, 11.566], [4.382, 5.231, 11.227], [1.032, 9.839, 9.203], [4.608, 5.847, 15.686], [4.566, 9.791, 5.132], [4.319, 6.324, 5.792], [0.276, 3.186, 10.722], [2.138, 5.851, 10.142], [6.844, 4.324, 23.42], [9.431, 2.571, 24.519], [4.18, 9.573, 24.511], [0.846, 9.618, 20.574], [9.433, 9.57, 24.516], [8.284, 0.824, 24.944], [5.434, 6.072, 22.936], [2.713, 6.073, 23.131], [1.597, 4.324, 23.422], [2.85, 6.918, 19.78], [9.532, 9.081, 20.146], [7.347, 2.595, 20.872], [9.43, 6.07, 24.518], [5.475, 4.326, 24.895], [6.989, 3.976, 17.274], [9.636, 5.396, 17.292], [0.224, 7.826, 24.885], [1.432, 0.907, 21.33], [2.079, 5.565, 15.646], [1.597, 7.824, 23.415], [8.181, 9.983, 17.512], [8.283, 4.324, 24.946], [7.67, 2.039, 18.852], [0.224, 4.319, 24.892], [4.776, 6.652, 18.733], [0.087, 0.76, 19.049], [0.578, 6.506, 16.638], [5.872, 2.345, 17.845], [1.223, 7.776, 14.781], [6.846, 7.819, 23.416], [2.332, 2.36, 19.277], [2.71, 2.576, 23.135], [9.064, 1.301, 20.995], [1.573, 3.91, 21.26], [5.4, 2.597, 19.834], [0.186, 2.566, 22.936], [0.174, 2.479, 20.603], [7.965, 6.07, 23.125], [6.708, 7.866, 21.328], [5.431, 2.582, 22.935], [6.847, 0.824, 23.417], [2.71, 9.574, 23.123], [8.33, 10.486, 19.598], [5.473, 0.825, 24.884], [3.347, 4.11, 15.935], [8.594, 4.322, 18.496], [8.284, 7.816, 24.944], [8.973, 3.797, 20.468], [7.959, 2.575, 23.13], [3.034, 7.827, 24.942], [4.168, 0.322, 20.805], [4.181, 2.575, 24.521], [3.83, 5.261, 20.571], [1.594, 0.823, 23.417], [1.643, 7.85, 21.15], [3.034, 0.822, 24.942], [7.161, 6.685, 13.933], [0.182, 9.575, 22.931], [5.474, 7.824, 24.888], [3.329, 7.134, 14.589], [5.835, 6.193, 20.649], [3.033, 4.327, 24.952], [4.182, 6.074, 24.521], [5.869, 5.775, 17.356], [5.433, 9.569, 22.928], [4.318, 8.088, 20.733], [7.911, 0.054, 12.653], [2.401, 9.215, 19.013], [0.189, 6.069, 22.938], [7.949, 4.056, 14.726], [0.224, 0.819, 24.89], [7.956, 9.571, 23.134], [9.88, 8.139, 16.765], [4.914, 8.104, 13.739], [8.09, 5.206, 13.521], [10.495, 3.27, 18.616], [7.16, 5.684, 19.125], [5.415, 0.485, 13.307], [4.032, 2.942, 14.45], [7.194, 7.316, 16.81], [3.396, 8.44, 16.492], [4.523, 3.896, 17.536], [9.102, 8.597, 14.37], [6.783, 0.608, 21.286], [9.809, 1.814, 16.459], [9.727, 6.121, 14.369], [1.651, 6.554, 18.294], [1.553, 0.22, 16.948], [3.052, 9.907, 17.426], [4.797, 1.284, 14.692], [6.962, 9.452, 15.164], [4.348, 0.548, 17.859], [1.886, 2.86, 16.583], [3.584, 0.253, 15.353], [3.47, 3.032, 20.705], [6.87, 8.756, 13.09], [0.612, 1.915, 17.503], [6.563, 4.4, 21.363], [8.205, 8.699, 16.289], [5.36, 9.581, 20.88], [6.035, 1.56, 15.966], [6.337, 9.676, 19.382], [2.755, 6.075, 13.006]]}, "structure_after_r2SCAN": {"cell_angstrom": [10.5, 10.5, 30.0], "elements": "Si O Si O O Si Si O Si O O O O Si O Si O O O O Si O Si O O Si Si Si O O O O Si O O Si O O O Si O O O Si O Si O O O O O O O Si Si O O O O O O O Si Si Si O Si O O Si O O Hf Hf Hf Hf Hf O O O Hf Hf O Hf Hf O O O O O O Hf O O O O O O Hf Hf O Hf O O O O O O Hf O O O Hf O Hf O Hf Hf O O O O O Hf O Hf O O O O O Hf Hf O Hf Hf O O O O O O O O O O Mo O O O O O O O O O O O O O Mo Mo O O O O Pa Pa Mo O Mo Mo O O O", "tags": "1111001010010000000001011110000101010010101000101011001100011111111100112221222221112211211212121111121211121212221211212212121212211221211121221111111111111111111111111111111", "positions_angstrom": [[7.227, 4.776, 8.877], [4.923, 2.535, 11.618], [0.901, 1.666, 10.991], [10.288, 0.856, 11.866], [0.617, 8.298, 5.54], [5.634, 7.336, 8.22], [5.512, 4.037, 11.259], [6.863, 6.361, 8.67], [9.824, 7.738, 10.888], [8.092, 10.269, 7.616], [0.619, 5.64, 5.676], [5.017, 8.155, 9.48], [3.835, 1.949, 5.05], [0.667, 4.243, 6.506], [4.625, 6.351, 7.394], [8.202, 0.136, 6.022], [4.425, 3.103, 7.291], [7.179, 9.641, 5.21], [0.771, 4.534, 8.104], [8.822, 2.155, 8.25], [4.677, 1.736, 8.129], [6.094, 4.007, 9.741], [8.435, 2.931, 6.883], [2.502, 9.166, 9.344], [6.66, 4.488, 12.333], [3.11, 6.162, 11.374], [3.863, 1.46, 10.966], [1.352, 7.004, 6.136], [7.817, 1.752, 5.899], [5.42, 7.312, 5.048], [9.778, 3.491, 6.183], [10.419, 9.036, 10.092], [3.579, 0.453, 5.692], [8.343, 2.503, 11.517], [2.006, 3.444, 6.073], [3.789, 8.898, 10.254], [9.753, 10.49, 5.541], [1.272, 7.04, 7.769], [3.389, 7.775, 11.335], [5.799, 8.831, 5.614], [4.243, 10.34, 10.91], [2.869, 7.014, 5.587], [2.394, 1.683, 11.662], [7.788, 0.97, 8.664], [6.238, 1.427, 8.453], [0.658, 9.84, 6.038], [8.597, 4.484, 9.694], [2.009, 0.063, 5.483], [10.216, 6.516, 9.852], [0.725, 9.852, 7.646], [8.139, 0.403, 10.12], [8.269, 7.868, 11.395], [3.978, 0.544, 7.27], [3.627, 3.347, 5.895], [10.358, 7.475, 13.881], [1.054, 0.864, 9.612], [5.976, 8.555, 7.207], [4.214, 4.76, 5.296], [7.401, 4.099, 7.406], [9.362, 4.818, 12.136], [0.162, 7.606, 12.296], [3.78, 1.921, 9.438], [9.27, 3.72, 10.946], [0.976, 5.951, 8.969], [8.674, 0.903, 11.578], [4.408, 5.208, 11.2], [1.024, 9.804, 9.198], [4.552, 5.54, 15.522], [4.566, 9.791, 5.132], [4.319, 6.324, 5.792], [0.277, 3.146, 10.704], [2.157, 5.804, 10.088], [6.733, 4.006, 23.233], [9.321, 2.253, 24.332], [4.07, 9.255, 24.324], [0.73, 9.303, 20.394], [9.323, 9.252, 24.329], [8.174, 0.506, 24.757], [5.324, 5.754, 22.749], [2.602, 5.755, 22.944], [1.487, 4.006, 23.236], [2.735, 6.538, 19.648], [9.412, 8.759, 19.973], [7.244, 2.278, 20.684], [9.32, 5.752, 24.331], [5.364, 4.009, 24.708], [6.871, 3.687, 17.113], [9.552, 5.055, 17.123], [0.114, 7.508, 24.698], [1.344, 0.594, 21.142], [2.005, 5.282, 15.498], [1.487, 7.506, 23.228], [8.096, 9.7, 17.397], [8.172, 4.006, 24.76], [7.546, 1.725, 18.672], [0.113, 4.001, 24.706], [4.643, 6.311, 18.591], [0.05, 0.392, 18.847], [0.48, 6.184, 16.467], [5.752, 2.055, 17.689], [1.232, 7.622, 14.758], [6.736, 7.501, 23.23], [2.195, 2.042, 19.107], [2.6, 2.258, 22.948], [8.979, 0.973, 20.783], [1.476, 3.57, 21.068], [5.282, 2.283, 19.672], [0.075, 2.248, 22.75], [0.082, 2.155, 20.372], [7.854, 5.752, 22.938], [6.597, 7.552, 21.139], [5.321, 2.264, 22.748], [6.737, 0.506, 23.23], [2.6, 9.256, 22.936], [8.178, 10.139, 19.46], [5.363, 0.507, 24.697], [3.24, 3.811, 15.773], [8.48, 4.013, 18.319], [8.174, 7.499, 24.757], [8.878, 3.468, 20.282], [7.849, 2.257, 22.943], [2.923, 7.509, 24.755], [4.061, 0.01, 20.637], [4.07, 2.257, 24.334], [3.722, 4.869, 20.419], [1.484, 0.505, 23.23], [1.523, 7.532, 20.965], [2.923, 0.504, 24.755], [7.224, 6.616, 13.892], [0.072, 9.257, 22.744], [5.364, 7.506, 24.701], [3.347, 6.934, 14.525], [5.728, 5.865, 20.488], [2.923, 4.009, 24.765], [4.072, 5.756, 24.334], [5.773, 5.49, 17.211], [5.323, 9.251, 22.741], [4.193, 7.734, 20.598], [7.923, -0.027, 12.638], [2.339, 8.926, 18.868], [0.079, 5.751, 22.751], [7.98, 3.953, 14.686], [0.114, 0.501, 24.704], [7.846, 9.253, 22.948], [9.772, 7.808, 16.702], [4.892, 7.889, 13.64], [8.088, 5.105, 13.48], [10.331, 2.89, 18.372], [7.052, 5.387, 18.962], [5.416, 0.207, 13.164], [3.933, 2.594, 14.328], [7.088, 7.053, 16.694], [3.457, 8.128, 16.417], [4.401, 3.592, 17.369], [9.105, 8.484, 14.328], [6.689, 0.27, 21.096], [9.781, 1.363, 16.205], [9.759, 6.009, 14.363], [1.559, 6.235, 18.137], [1.535, -0.123, 16.759], [3.024, 9.6, 17.305], [4.746, 0.968, 14.558], [6.887, 9.209, 15.056], [4.283, 0.29, 17.715], [1.789, 2.536, 16.409], [3.57, -0.12, 15.186], [3.351, 2.66, 20.557], [6.862, 8.657, 13.026], [0.53, 1.541, 17.303], [6.467, 4.079, 21.179], [8.145, 8.414, 16.192], [5.223, 9.237, 20.717], [5.974, 1.247, 15.824], [6.181, 9.329, 19.21], [2.693, 5.956, 12.92]]}, "run_times": ["melt and quench of 2 cells with the learned potential PET-MAD, 64 runs (175 atoms): 2,319 to 5,600 s each on 4 vCPUs (AMD EPYC, Intel Xeon).", "r²SCAN relaxation, 127 runs (175 atoms): 278 to 2,631 s each on 16 vCPUs (AMD EPYC, Intel Xeon).", "HSE06 single point, 4 runs (175 atoms): 526 to 1,227 s each on 16 vCPUs (AMD EPYC, Intel Xeon)."]}